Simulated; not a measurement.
{"formula": "Ca2Pd2Al", "space_group": "Fdd2", "property": "orbital make-up of the electronic states", "method": {"name": "r²SCAN, with Löwdin's projections of the states", "program": "our DFT code", "known_error": "In our tests on 61 crystals, our DFT code and VASP agreed within 0.05 eV on a centre and 1 point on a share nine times in ten, but another choice of orbitals often changes a share by 10 to 60% of itself, and typically moves a centre by 0.1 eV, or by 0.3 for an early metal's d and 0.7 for a metal's p."}, "notes": ["Our DFT code projects the states on free atoms' orbitals, made orthogonal by Löwdin's method, and our own script averages over energy, so counts and shares are approximate.", "A shell's centre is the mean energy of the middle 80% of its filled states, over all its element's atoms, and its marks are the means around their 10% and 90% points. Its count includes its share of the bonds, so a formally empty shell has one too.", "Energies are from the Fermi level, and states are counted down to −12 eV, or −17 for Al 3p. A shell may have gaps between its marks, so its centre is a mean and needn't be a level. Weight in a distant band can pull a mark far out, and the centre too.", "Densities of states are of both spins, and are converged to about 5%, except beside narrow peaks and in dips. Those at the Fermi level are averaged over about 0.1 eV, so beside a steep edge they take in its tail.", "The rest of the states lies in shells that aren't named, such as most elements' outer s, or in no orbital, as between the atoms. Most metals' empty p shells aren't projected on, so their neighbours' counts and shares take in part of that weight.", "The empty d shell of Ca is projected on for the shares, and not for the counts.", "The d shell of Ca is wide enough to take in part of the neighbours' states, so its weight at the Fermi level can be too high."], "values": {"filled_shells": {"Pd 4d": {"electrons_per_atom": 9.5, "centre_eV": -3.26, "lower_mark_eV": -4.2, "upper_mark_eV": -2.3}, "Al 3p": {"electrons_per_atom": 2.7, "centre_eV": -2.3, "lower_mark_eV": -4.4, "upper_mark_eV": -0.2}}, "states_at_the_fermi_level_per_eV_per_atom": 0.45, "mean_states_per_eV_per_atom_in_ranges_from_the_fermi_level": {"−1.5 to 0 eV": 0.4, "−0.3 to 0 eV": 0.53, "0 to 0.3 eV": 0.42, "0 to 1.5 eV": 0.54}, "shares_at_the_fermi_level_percent": {"Al 3p": 41, "Ca 3d": 27, "Pd 4d": 14, "the rest": 19}, "states_at_the_fermi_level_per_eV_per_atom_of_its_element": {"Ca 3d": 0.3, "Pd 4d": 0.15, "Al 3p": 0.92}}, "structure": {"cell": {"a": 10.035, "b": 15.252, "c": 5.734}, "sites": [["Ca", "16b", 0.0818, 0.2011, 0], ["Pd", "16b", 0.0855, 0.1279, 0.4967], ["Al", "8a", 0, 0, 0.2663]], "relaxed_in": "r²SCAN", "starting_structure": "a guess, made by putting other elements into another crystal's structure, and relaxing or resizing it with learned potentials"}, "ground_state": {"method": "r²SCAN", "program": "our DFT code", "energy_above_hull_meV_per_atom": 15, "magnetic_order": "none"}, "notes_on_the_results": {"notes": ["Within 1.5 eV of the Fermi level the density of states, per eV and atom and averaged over about 0.1 eV, is highest (0.78) at the upper end of that range. Within 1.5 eV of the Fermi level it is lowest (0.27) at +0.45 eV.", "The remaining notes are on the crystal's structure and ground state.", "The crystal lies 15 meV per atom above another structure of this formula, one from the Materials Project in space group C2/c."]}, "run_times": {"this_property": ["Our DFT code, r²SCAN single point with density of states, 2 runs (10 atoms, 8×8×8 k-mesh, 14×14×14 k-mesh for the density of states): 80 s to 2.0 min each on 16 vCPUs (Intel Xeon).", "Of these, the runs added for the analysis of the shells (methods run: r²SCAN) used 32 vCPU-minutes.", "Of these, the runs added for the analysis of the Fermi level (methods run: r²SCAN) used 21 vCPU-minutes.", "A calculation may also rest on runs that weren't added for it."]}}